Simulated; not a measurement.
{"formula": "Ba2Pt4GaSb3", "space_group": "P-4m2", "property": "plasma frequency and Fermi velocity", "method": {"name": "r²SCAN", "program": "The DFT code and BoltzTraP2 26.3.1", "known_error": "In our tests on 28 metals, its plasma frequencies missed the measured ones by 13% in the median and were mostly too high, most of all in the magnets Fe and FeSn, at 1.7 and 2.6 times the measured."}, "notes": ["BoltzTraP2 interpolated the bands from 594 irreducible k-points. The sums over the Fermi surface are at 300 K, without spin–orbit coupling. The plasma frequency is Drude's, unscreened. All electrons are taken to have one mean free path λ, which isn't calculated. Correlations that make electrons heavier are left out."], "values": {"plasma_frequency_eV": 4.18, "rms_fermi_velocity_1e5_m_per_s": 5.35, "resistivity_times_mean_free_path_1e-16_ohm_m2": 16.5, "lowest_plasma_frequency_eV": 3.22, "highest_plasma_frequency_eV": 4.59, "resistivity_times_mean_free_path_along_best_axis_1e-16_ohm_m2": 13.1, "resistivity_times_mean_free_path_along_worst_axis_1e-16_ohm_m2": 34.1}, "structure": {"cell": {"a": 4.706, "c": 10.607}, "sites": [["Ba", "2g", 0, 0.5, 0.2508], ["Pt", "1a", 0, 0, 0], ["Pt", "1b", 0.5, 0.5, 0], ["Pt", "2g", 0, 0.5, 0.6152], ["Ga", "1c", 0.5, 0.5, 0.5], ["Sb", "1d", 0, 0, 0.5], ["Sb", "2g", 0, 0.5, 0.8741]], "relaxed_in": "r²SCAN", "starting_structure": "a calculated one from the Alexandria database"}, "ground_state": {"method": "r²SCAN", "program": "dft", "energy_above_hull_meV_per_atom": 25, "magnetic_order": "none"}, "notes_on_the_results": {"notes": ["The plasma frequency is 4.59 eV in the ab plane and 3.22 along c, with a root mean square of 4.18. On their own k-mesh, these sums have 0.55 states per eV and atom at the Fermi level.", "The resistivity times λ is 13.1 × 10⁻¹⁶ Ω m² in the ab plane and 34.1 along c, with a harmonic mean of 16.5."]}, "run_times": {"this_property": ["r²SCAN single point with band energies (10 atoms, 196 k-points, bands at 40 k-points): 27 s on 4 vCPUs (AMD EPYC).", "r²SCAN single point with band energies, 6 runs (10 atoms, 196 k-points): from 17 s (bands at 105 k-points) to 41 s (bands at 320 k-points) on 16 vCPUs (AMD EPYC), summing to 3.1 min.", "BoltzTraP2, band interpolation and Boltzmann transport, 4 runs (10 atoms, 6 bands): from 5 s (40 irreducible k-points) to 11 s (594 irreducible k-points) on 4 vCPUs (AMD EPYC), summing to 29 s.", "Together these used 54 vCPU-minutes."]}}